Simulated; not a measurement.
{"formula": "Ni14IrZn", "space_group": "Amm2", "property": "magnetocrystalline anisotropy and orbital moments", "method": {"name": "r²SCAN with spin–orbit coupling, in the projected form, by second variation, summed by tetrahedra, without the spins' canting", "program": "dft", "known_error": "On 20 ferromagnetic metals in our tests, given their measured structures and orders, it had the measured easy direction for 16 and the anisotropy constant within a factor of two for 10, but another order can reverse its sign. r²SCAN has no unique form for spins that can tilt. On 60 random magnets with small cells, in the DFT code but with smearing, older PAW data and coarser k-meshes, the spin–orbit part in its multicollinear form, which we trust less, differed from the projected form's by a median of 21%, and had the other sign for 6."}, "notes": ["The anisotropy field is 2K/M, the magnetic hardness is √(K/μ₀M²), and the bound on the energy product is for a coercivity as large as that field.", "With so heavy an element, second variation can be a third off a self-consistent result.", "The anisotropy is for 0 K, and includes the dipolar energy. We haven't tested the orbital moments against measurements.", "An element's sites are numbered as they come in the structure.", "The remaining notes are on the crystal's structure and ground state.", "r²SCAN can give a metal moments that are too large, or that the real one lacks, and can choose the wrong order."], "values": {"anisotropy_constant_MJ_per_m3": 0.66, "anisotropy_energy_meV_per_magnetic_atom": 0.049, "easy_axis": "c", "hard_axis": "b", "direction_is_clear_of_the_k_point_error": true, "anisotropy_field_T": 2.4, "magnetic_hardness_parameter": 1.34, "bound_on_the_energy_product_kJ_per_m3": 93, "spin_magnetisation_T": 0.68, "orbital_moments_μB": {"spins along c": {"Ni1": 0.057, "Ni2": 0.045, "Ni3": 0.053, "Ni4": 0.052, "Ni5": 0.048, "Ni6": 0.049, "Ni7": 0.044, "Ir": 0.088}, "spins along a": {"Ni1": 0.053, "Ni2": 0.048, "Ni3": 0.056, "Ni4": 0.05, "Ni5": 0.051, "Ni6": 0.027, "Ni7": 0.05, "Ir": 0.092}}}, "structure": {"cell": {"a": 8.141, "b": 4.991, "c": 8.643}, "sites": [["Ni", "2a", 0, 0, 0], ["Ni", "2a", 0, 0, 0.5005], ["Ni", "4c", 0.2461, 0, 0.1667], ["Ni", "4c", 0.2468, 0, 0.6659], ["Ni", "4d", 0, 0.2511, 0.2492], ["Ni", "4e", 0.5, 0.2487, 0.5829], ["Ni", "8f", 0.2447, 0.251, 0.9178], ["Ir", "2b", 0.5, 0, 0.8326], ["Zn", "2b", 0.5, 0, 0.333]], "relaxed_in": "r²SCAN", "starting_structure": "a calculated one from the Alexandria database"}, "ground_state": {"method": "r²SCAN", "program": "dft", "energy_above_hull_meV_per_atom": 34, "magnetic_order": "ferromagnetic"}, "notes_on_the_results": {"notes": ["Spin–orbit coupling is added to the collinear state by second variation. In r²SCAN the spin moments within atomic spheres are Ni1 0.82, Ni2 0.73, Ni3 0.84, Ni4 0.79, Ni5 0.82, Ni6 0.65, Ni7 0.76, Ir 0.48, Zn −0.03 μB. The magnetic atoms are taken to be those of Ni1, Ni2, Ni3, Ni4, Ni5, Ni6, Ni7 and Ir.", "The easiest direction is c. Spins along a cost 0.049 meV per magnetic atom more, and along b, the hardest, 0.150. The barrier between the first two is K = 0.66 MJ/m³, to within about 0.15 from the k-points and how they are summed.", "In meV per magnetic atom, the energy along a less that along c is made of +0.0263 from spin–orbit coupling in second variation with smearing, +0.0219 from removing the smearing and +0.0004 from the dipolar fields between the atoms (without a sample's shape). Half the change in each element's spin–orbit energy is Ni −0.0099, Ir +0.0117, Zn −0.0014. That splits what two elements cause together equally between them, and would add up to the first part if second order were exact. Here the shares add up to +0.0005, which is far from it, so they are at best a rough guide to which element causes the anisotropy.", "Orbital moments are means over a site's atoms, projected on orthogonalised (Löwdin) atomic orbitals, in second variation, and positive where parallel to the atom's spin.", "The dipolar part is summed over the spin density of the run without spin–orbit coupling. It leaves out each atom's field on itself, taking an atom to be all the points that lie nearest to it.", "In its projected form, r²SCAN sees the spin density only along the direction that is being tested, so a tilt of the spins away from that direction has no exchange field. Symmetry lets the spins cant when they lie along some of these directions. The projected form leaves out the energy of that canting, which can exceed the whole anisotropy, and reverse its sign.", "The finest k-mesh has 6,912 points. The directions' energies are summed on it by tetrahedra, which have no smearing but converge more slowly with the k-mesh. The density, the spin and orbital moments and the elements' shares have a Gaussian smearing of 0.1 eV. The PAW data and the cutoff, of 627 eV, are the defaults of the DFT code."]}, "run_times": {"this_property": ["r²SCAN single point (16 atoms, 256 k-points, spin-polarised): 1.9 min on 8 vCPUs (Intel Xeon).", "NumPy and SciPy, dipolar sum over the spin density: 9 s on 8 vCPUs (Intel Xeon).", "r²SCAN single point with force-theorem magnetic anisotropy, continued from the converged state, 2 runs (16 atoms, 256 k-points, spin-polarised): 12 min (2,048-point k-mesh for the non-self-consistent bands) and 31 min (6,912-point k-mesh for the non-self-consistent bands) on 8 vCPUs (Intel Xeon).", "Together these used 5.9 vCPU-hours."]}}